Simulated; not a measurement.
{"subject": "A step of wet etching: the Si–H bond of SiH₂(CH₃)–H, attacked in water by H₂O₂, as an oxidant, with 3 further water molecules", "context": "The cluster is a free molecule that stands for one site of hydrogen-rich SiC or SiCO, with no lattice to hold it. The etchant is met in peroxide baths. Clusters and etchants are crossed systematically, so this needn't be a workable etch, and one step's rate isn't a film's etch rate.", "cluster_smiles": "C[SiH2:1][H:2]", "etchant_smiles": "[OH:3][OH:4]", "numbered_atoms": "1 is the centre, 2 leaves it, and 3 or an atom like it attacks, and parts from 4. Protons on N, O, S and halogens are free to move, so the names are of the starting forms.", "total_charge": 0, "method": {"search": "A learned potential (OrbMol-v2), with a correction for the solvent that we fitted to DFT, searched at random for the complexes, intermediates and saddles, with protons passing directly or by way of the other molecules. It kept only paths on which the named etchant breaks the named bond, though a water may bind the centre too, and which leave the cluster's other bonds whole. So an attack by another of the molecules, on another bond or on a capping group may be faster. Most of that search ran on a quicker network that we taught to copy the potential, which then refined the lowest. All structures are closed shells, so no path by way of radicals, or of the solid's own electrons and holes, was searched.", "structures_and_vibrations": "B3LYP-D4 in PySCF, in a C-PCM continuum of water with SMD's radii (but at least 2 Å for metals), then converged the lowest candidates, followed each saddle downhill to both its ends by relaxations in short steps, and gave the vibrations, by differences of its forces. Its basis is def2-SVP on H to F, and def2-TZVP on heavier atoms without the main groups' f functions, with diffuse functions on N, chalcogens and halogens. Every structure, vibration and energy here is from DFT or beyond. ", "energies": "Final energies are single points by PySCF, in the def2-TZVPD basis with density fitting, in SMD's continuum of water at 25 °C, with SMD18's radii for Br and I and at least 2 Å for each metal. Elements past Kr have def2's scalar-relativistic core potentials, and there is no other relativity, no spin–orbit coupling and no counterpoise correction. The second continuum is C-PCM, with 1.2 times the van der Waals radii (1.32 Å for H, and at least 2.4 Å for metals) and no surface tensions. The values in a vacuum are on the same structures. There most ions with two or more negative charges don't bind their last electrons, which only the basis holds in. CCSD(T) is a composite estimate of its basis limit in a vacuum, with ωB97M-V's solvation energy added: Hartree–Fock in quadruple zeta, MP2's correlation extrapolated from triple and quadruple zeta (both by PySCF), and Psi4's DLPNO-CCSD(T) less its local MP2 in triple zeta, with its normal cut-offs, but for a tight one on pairs and looser ones on triples. The bases are jun-cc-pV(n+d)Z for H, B to F and Al to Cl, cc-pwCVnZ for the d block, and aug-cc-pwCVnZ less its highest diffuse shell for the heavier p block, with core potentials from Cu on. The d block's outer cores and the heavier p block's d shells are correlated, and other cores are frozen. On 14 small reactions of ours, the local approximation was 0.014 eV (0.6% of their mean size) from canonical CCSD(T) on average, and at most 0.04 eV (3%), and bound every complex a little too weakly.", "charges_and_bond_orders": "Charges, Wiberg's bond orders (both in intrinsic atomic orbitals) and frontier levels are ωB97M-V's in SMD. Atoms are numbered by their lines in that point's own structure, and angles are in degrees.", "free_energies": "A free energy adds to each method's energy the zero-point and thermal terms of a rigid rotor and harmonic oscillator, with Grimme's free-rotor entropy for soft modes, at 1 mol/L. Each state is the lowest arrangement that was found for it, with no symmetry number or entropy of conformers, so values are for one bond. Changes of conformer and of hydrogen bonds, the moves of protons away from an intermediate's centre or within the reactants' and products' complexes, and a metal's uptake of water are all taken to be fast.", "barriers_and_rates": "The barrier is the largest rise in free energy along the path, from the separate reactants, their complex, or any intermediate that is reached before that rise's top. B3LYP-D4, with estimated thermal terms, judges which minima off the path are so reached. But where such a minimum seemed deep enough to raise the barrier, and its way in lay within about 30 kJ/mol of that top, ωB97M-V at 25 °C settles it for all methods. Every method's barrier is along the path that is lowest by ωB97M-V, which needn't be its own lowest. Rates are Eyring's, with no tunnelling or recrossing. The continuum is that of pure water at 25 °C at every temperature, which is a rough stand-in for a hot or concentrated bath, and its own entropy is counted in the energy. Bringing molecules together costs a gas's entropy here, so a barrier from the separate reactants probably grows too fast with temperature, by roughly 15 kJ/mol in 100 K, and these rates give no reliable activation energy."}, "known_errors": "These calculations missed their check against measurements, in every method. On 31 measured rates of molecules in water, ωB97M-V's barriers are 13 kJ/mol (17%) off on average, which is over a hundredfold in rate. It orders 49 of 53 clearly different pairs of molecules' rates rightly, but its differences are about as far off as the measured ones are large. Against 19 etch rates of Si, Ge and their compounds, each taken as one site's barrier, it's 27 kJ/mol (30%) off, and orders only 16 of 21 clear pairs rightly, so it doesn't predict selectivities. Its 22 activation energies are 30 kJ/mol (51%) too low on average. No molecule tested an oxidation, fluoride's attack on Si, or any bond of Si or Ge but Si–O, and nothing tested HfO₂, ZrO₂, a low-k film or any III–V compound but AlN. For Si–Si and Si–H bonds, ωB97M-V's barriers are 4 kJ/mol (5%) off on average against five etch rates of silicon, in baths with no oxidant. In our oxidations by peroxides, ωB97M-V is on average 14 kJ/mol (about 12% of the barrier) above CCSD(T) at 100 highest saddles whose O–O is over 1.7 Å, by up to 49, but on average level with it at 292 shorter ones. So a barrier with a long O–O is probably too high, and its choice between two mechanisms with unlike O–O lengths is unreliable. The products' complex is the lowest oxidised form that was found, which may lie further steps beyond the last saddle. In our own tests, three new searches in place of the one, with an earlier and less thorough way of following them up, moved 102 barriers by 4 kJ/mol (6%) on average, 13 of them by over 10, and by at most 26. Converging and vibrating the structures again in a triple-zeta basis on every atom moved 21 smaller cases' barriers by 1.2 kJ/mol (1.4%) on average, and by at most 4. The forces leave out the grid's response. Adding it, on a finer grid, moved 34 structures' free energies by 0.3 kJ/mol on average (0.4% of a typical barrier), and by at most 3.", "separate_reactants": {"about": "The zero of every level is the cluster alone at 1 mol/L, and the etchant together with its waters at 1 mol/L, each in the continuum.", "cluster": {"centre": "Si2", "centre's_charge": 0.82, "centre's_neighbours": [{"atoms": "Si2–H6", "group": "H, which leaves", "length_ang": 1.488, "bond_order": 0.95, "charge": -0.17}, {"atoms": "Si2–C1", "group": "CH₃", "length_ang": 1.869, "bond_order": 0.91, "charge": -0.89, "angle_from_the_leaving_atom": 111}, {"atoms": "Si2–H7", "group": "H", "length_ang": 1.488, "bond_order": 0.95, "charge": -0.17, "angle_from_the_leaving_atom": 108}, {"atoms": "Si2–H8", "group": "H", "length_ang": 1.488, "bond_order": 0.95, "charge": -0.17, "angle_from_the_leaving_atom": 108}], "highest_filled_eV": -11.282, "lowest_empty_eV": 1.34}, "etchant_with_its_waters": {"molecules": "H₂O₂ + 3 H₂O", "highest_filled_eV": -10.452}}, "mechanism": "oxidation in one step", "lowest_path_found": [{"point": "the reactants' complex", "molecules": "SiCH₆ + H₂O₂ + 3 H₂O", "free_energy_at_25_C_kJ_per_mol": {"ωB97M-V": 27.6, "PBE0-D3(BJ)": 26.5, "r²SCAN-D4": 27.1, "LC-ωPBE-D3(BJ)": 28.1, "CCSD(T)": 28.6, "ωB97M-V in C-PCM": 33.3}, "energy_without_thermal_terms_by_ωB97M-V_kJ_per_mol": -13.9, "centre": "Si2", "centre's_charge": 0.81, "centre's_neighbours": [{"atoms": "Si2–H3", "group": "H, which leaves", "length_ang": 1.487, "bond_order": 0.95, "charge": -0.16}, {"atoms": "Si2–C1", "group": "CH₃", "length_ang": 1.868, "bond_order": 0.91, "charge": -0.88, "angle_from_the_leaving_atom": 111}, {"atoms": "Si2–H12", "group": "H", "length_ang": 1.488, "bond_order": 0.94, "charge": -0.16, "angle_from_the_leaving_atom": 108}, {"atoms": "Si2–H13", "group": "H", "length_ang": 1.488, "bond_order": 0.94, "charge": -0.17, "angle_from_the_leaving_atom": 108}]}, {"point": "saddle 1", "what": "Between the two ends of its descents, Si2–O5 forms, H3–O5 forms, Si2–H3 breaks and O4–O5 breaks.", "unstable_mode_per_cm": "614i", "that_mode_mostly_changes": ["H3–O5", "O4–O5"], "free_energy_at_25_C_kJ_per_mol": {"ωB97M-V": 143.8, "PBE0-D3(BJ)": 132.9, "r²SCAN-D4": 104.9, "LC-ωPBE-D3(BJ)": 162.2, "CCSD(T)": 147.5, "ωB97M-V in C-PCM": 146.5}, "energy_without_thermal_terms_by_ωB97M-V_kJ_per_mol": 102.0, "centre": "Si2", "centre's_charge": 0.94, "centre's_neighbours": [{"atoms": "Si2–H3", "group": "H, which leaves", "length_ang": 1.555, "bond_order": 0.7, "charge": -0.15}, {"atoms": "Si2–C1", "group": "CH₃", "length_ang": 1.881, "bond_order": 0.85, "charge": -0.89, "angle_from_the_leaving_atom": 121}, {"atoms": "Si2–O5", "group": "O(O)", "length_ang": 1.887, "bond_order": 0.39, "charge": -0.53, "hydrogen_bonds_accepted": 1, "angle_from_the_leaving_atom": 62}, {"atoms": "Si2–H12", "group": "H", "length_ang": 1.495, "bond_order": 0.9, "charge": -0.21, "angle_from_the_leaving_atom": 120}, {"atoms": "Si2–H13", "group": "H", "length_ang": 1.538, "bond_order": 0.8, "charge": -0.27, "angle_from_the_leaving_atom": 92}], "other_changing_bonds": [{"atoms": "H3–O5", "length_ang": 1.797, "bond_order": 0.16}, {"atoms": "O4–O5", "length_ang": 1.637, "bond_order": 0.75}]}, {"point": "the products' complex", "molecules": "SiCH₆O + 4 H₂O", "free_energy_at_25_C_kJ_per_mol": {"ωB97M-V": -404.7, "PBE0-D3(BJ)": -403.3, "r²SCAN-D4": -404.9, "LC-ωPBE-D3(BJ)": -405.4, "CCSD(T)": -412.7, "ωB97M-V in C-PCM": -405.7}, "energy_without_thermal_terms_by_ωB97M-V_kJ_per_mol": -457.7, "centre": "Si2", "centre's_charge": 1.23, "centre's_neighbours": [{"atoms": "Si2–H3", "group": "H(O), which leaves", "length_ang": 2.934, "bond_order": 0, "charge": 0.39}, {"atoms": "Si2–C1", "group": "CH₃", "length_ang": 1.86, "bond_order": 0.85, "charge": -0.92}, {"atoms": "Si2–O4", "group": "OH", "length_ang": 1.665, "bond_order": 0.75, "charge": -0.91, "hydrogen_bonds_accepted": 0}, {"atoms": "Si2–H12", "group": "H", "length_ang": 1.489, "bond_order": 0.89, "charge": -0.2}, {"atoms": "Si2–H13", "group": "H", "length_ang": 1.484, "bond_order": 0.91, "charge": -0.18}]}], "barrier": {"at_25_C_kJ_per_mol": {"ωB97M-V": 143.8, "PBE0-D3(BJ)": 132.9, "r²SCAN-D4": 104.9, "LC-ωPBE-D3(BJ)": 162.2, "CCSD(T)": 147.5, "ωB97M-V in C-PCM": 146.5}, "range_over_the_methods_kJ_per_mol": 57.3, "that_range_as_percent_of_ωB97M-V's_barrier": 40, "by_ωB97M-V_it_runs": "from the separate reactants to saddle 1", "its_parts_by_ωB97M-V_kJ_per_mol": {"energy_in_a_vacuum": 82.8, "the_continuum": 19.2, "zero_point_energy": -1.8, "thermal_enthalpy": 0.2, "minus_T_times_entropy": 43.4}, "the_same_rise_by_the_structures'_B3LYP-D4_kJ_per_mol": 140.6}, "rates": [{"celsius": 25, "barrier_by_ωB97M-V_kJ_per_mol": 143.8, "log10_of_the_rate_per_second_with_1_mol_per_L_of_etchant": {"ωB97M-V": -12.4, "PBE0-D3(BJ)": -10.5, "r²SCAN-D4": -5.6, "LC-ωPBE-D3(BJ)": -15.6, "CCSD(T)": -13.0, "ωB97M-V in C-PCM": -12.9}, "log10_of_the_dilute_rate_constant_from_the_separate_reactants_by_ωB97M-V_L_per_mol_s": -12.4}, {"celsius": 80, "barrier_by_ωB97M-V_kJ_per_mol": 152.6, "log10_of_the_rate_per_second_with_1_mol_per_L_of_etchant": {"ωB97M-V": -9.7, "PBE0-D3(BJ)": -8.1, "r²SCAN-D4": -4.0, "LC-ωPBE-D3(BJ)": -12.4, "CCSD(T)": -10.2, "ωB97M-V in C-PCM": -10.1}}], "another_path": {"mechanism": "oxidation in several steps", "points": ["the reactants' complex", {"point": "saddle 2", "what": "Between the two ends of its descents, Si2–O4 forms, H14 moves from O4 to O7, H17 moves from O8 to O6 and H20 moves from O7 to O8.", "unstable_mode_per_cm": "379i", "that_mode_mostly_changes": ["O8–H17", "O6–H17"], "free_energy_at_25_C_kJ_per_mol": {"ωB97M-V": 119.4, "PBE0-D3(BJ)": 112.0, "r²SCAN-D4": 100.6, "LC-ωPBE-D3(BJ)": 121.3, "CCSD(T)": 133.0, "ωB97M-V in C-PCM": 127.5}, "energy_without_thermal_terms_by_ωB97M-V_kJ_per_mol": 75.7, "note": "By ωB97M-V, with the thermal terms, it lies under a neighbouring minimum, and so is no barrier from that side.", "centre": "Si2", "centre's_charge": 0.85, "centre's_neighbours": [{"atoms": "Si2–H3", "group": "H, which leaves", "length_ang": 1.5, "bond_order": 0.9, "charge": -0.21}, {"atoms": "Si2–C1", "group": "CH₃", "length_ang": 1.888, "bond_order": 0.86, "charge": -0.88, "angle_from_the_leaving_atom": 117}, {"atoms": "Si2–O4", "group": "O(O)", "length_ang": 2.073, "bond_order": 0.27, "charge": -0.56, "hydrogen_bonds_accepted": 1, "angle_from_the_leaving_atom": 83}, {"atoms": "Si2–H12", "group": "H", "length_ang": 1.5, "bond_order": 0.89, "charge": -0.2, "angle_from_the_leaving_atom": 120}, {"atoms": "Si2–H13", "group": "H", "length_ang": 1.547, "bond_order": 0.81, "charge": -0.28, "angle_from_the_leaving_atom": 96}], "other_changing_bonds": [{"atoms": "O6–H17", "length_ang": 1.16, "bond_order": 0.47}, {"atoms": "O7–H20", "length_ang": 1.575, "bond_order": 0.17}, {"atoms": "O8–H17", "length_ang": 1.265, "bond_order": 0.37}]}, {"point": "intermediate 1", "what": "an adduct", "molecules": "SiCH₇O₂⁻ + H₃O⁺ + 2 H₂O", "free_energy_at_25_C_kJ_per_mol": {"ωB97M-V": 122.7, "PBE0-D3(BJ)": 116.5, "r²SCAN-D4": 105.9, "LC-ωPBE-D3(BJ)": 125.5, "CCSD(T)": 135.7, "ωB97M-V in C-PCM": 131.3}, "energy_without_thermal_terms_by_ωB97M-V_kJ_per_mol": 75.2, "centre": "Si2", "centre's_charge": 0.85, "centre's_neighbours": [{"atoms": "Si2–H3", "group": "H, which leaves", "length_ang": 1.499, "bond_order": 0.9, "charge": -0.21}, {"atoms": "Si2–C1", "group": "CH₃", "length_ang": 1.887, "bond_order": 0.86, "charge": -0.88, "angle_from_the_leaving_atom": 117}, {"atoms": "Si2–O4", "group": "O(O)", "length_ang": 2.084, "bond_order": 0.27, "charge": -0.56, "hydrogen_bonds_accepted": 1, "angle_from_the_leaving_atom": 83}, {"atoms": "Si2–H12", "group": "H", "length_ang": 1.499, "bond_order": 0.89, "charge": -0.2, "angle_from_the_leaving_atom": 120}, {"atoms": "Si2–H13", "group": "H", "length_ang": 1.545, "bond_order": 0.81, "charge": -0.28, "angle_from_the_leaving_atom": 96}]}, {"point": "saddle 3", "what": "Between the two ends of its descents, H3–O5 forms, Si2–H3 breaks and O4–O5 breaks.", "unstable_mode_per_cm": "584i", "that_mode_mostly_changes": ["H3–O5", "O4–O5"], "free_energy_at_25_C_kJ_per_mol": {"ωB97M-V": 145.8, "PBE0-D3(BJ)": 136.1, "r²SCAN-D4": 111.1, "LC-ωPBE-D3(BJ)": 164.4, "CCSD(T)": 149.9, "ωB97M-V in C-PCM": 149.3}, "energy_without_thermal_terms_by_ωB97M-V_kJ_per_mol": 104.1, "centre": "Si2", "centre's_charge": 0.94, "centre's_neighbours": [{"atoms": "Si2–H3", "group": "H, which leaves", "length_ang": 1.553, "bond_order": 0.72, "charge": -0.17}, {"atoms": "Si2–C1", "group": "CH₃", "length_ang": 1.883, "bond_order": 0.84, "charge": -0.89, "angle_from_the_leaving_atom": 122}, {"atoms": "Si2–O5", "group": "O(O)", "length_ang": 1.874, "bond_order": 0.4, "charge": -0.56, "hydrogen_bonds_accepted": 0, "angle_from_the_leaving_atom": 63}, {"atoms": "Si2–H12", "group": "H", "length_ang": 1.497, "bond_order": 0.89, "charge": -0.21, "angle_from_the_leaving_atom": 121}, {"atoms": "Si2–H13", "group": "H", "length_ang": 1.543, "bond_order": 0.8, "charge": -0.28, "angle_from_the_leaving_atom": 92}], "other_changing_bonds": [{"atoms": "H3–O5", "length_ang": 1.814, "bond_order": 0.15}, {"atoms": "O4–O5", "length_ang": 1.626, "bond_order": 0.76}]}, "the products' complex"], "barrier_at_25_C_kJ_per_mol": {"ωB97M-V": 145.8, "PBE0-D3(BJ)": 136.1, "r²SCAN-D4": 111.1, "LC-ωPBE-D3(BJ)": 164.4, "CCSD(T)": 149.9, "ωB97M-V in C-PCM": 149.3}}, "net_reaction": {"about": "That bond's reaction with the neutral reagent, between separate molecules in the continuum with no explicit water, each at 1 mol/L but for water, which is pure. The path's own products may differ from these, as by taking up water. Against eight measured equilibria, ωB97M-V's net reactions are 28 kJ/mol (109%) too favourable for the four in which HF replaces a borate's OH, and 6 (47%) off on average for the rest.", "smiles": "C[SiH3] + OO >> C[SiH2]O + O", "free_energy_at_25_C_kJ_per_mol": {"ωB97M-V": -423.4, "PBE0-D3(BJ)": -416.5, "r²SCAN-D4": -419.3, "LC-ωPBE-D3(BJ)": -423.5, "CCSD(T)": -434.9, "ωB97M-V in C-PCM": -420.6}, "energy_without_thermal_terms_by_ωB97M-V_kJ_per_mol": -440.0}, "starts_in_the_search": 7760, "series": ["Si–H, with H or CH₃ on the centre, in which what changes is the number of CH₃ groups on the centre", "SiH₂(CH₃)–H with each etchant"], "structures_ang": {"the separate cluster": ["C 0.059 -0.837 -0.526", "Si -0.052 0.743 0.467", "H -0.906 -1.060 -1.009", "H 0.827 -0.749 -1.311", "H 0.325 -1.686 0.125", "H -0.410 1.898 -0.400", "H 1.245 1.055 1.125", "H -1.087 0.636 1.531"], "the reactants' complex": ["C 0.414 -1.370 1.401", "Si -1.420 -1.456 1.746", "H -2.094 -2.430 0.847", "O -1.118 -0.541 -2.104", "O -1.530 0.793 -2.475", "O 1.549 -0.142 -2.150", "O 1.691 1.587 0.023", "O -1.031 2.124 -0.187", "H 0.597 -1.093 0.352", "H 0.890 -2.345 1.592", "H 0.895 -0.618 2.047", "H -1.682 -1.875 3.150", "H -2.069 -0.131 1.548", "H -0.124 -0.477 -2.145", "H 1.949 1.154 0.853", "H -1.405 1.302 -1.625", "H 2.074 -0.935 -1.962", "H 1.688 0.447 -1.373", "H 2.274 2.359 -0.052", "H -0.071 1.956 -0.042", "H -1.476 1.691 0.557"], "saddle 1": ["C -1.256 0.839 1.931", "Si 0.543 1.322 1.676", "H 1.674 0.255 1.656", "O -0.129 0.644 -1.224", "O 0.811 0.347 0.082", "O 1.532 0.166 -3.163", "O 0.203 -2.341 0.460", "O -1.744 -1.360 -1.149", "H -1.765 1.561 2.590", "H -1.808 0.777 0.980", "H -1.311 -0.151 2.416", "H 0.732 2.640 0.997", "H 0.908 1.762 3.104", "H 0.522 0.458 -1.983", "H 1.934 0.983 -3.500", "H 2.281 -0.373 -2.860", "H -0.810 -0.127 -1.209", "H 0.850 -2.910 0.017", "H 0.555 -1.423 0.366", "H -1.176 -1.907 -0.548", "H -2.547 -1.164 -0.640"], "the products' complex": ["C 0.286 0.069 2.096", "Si -1.301 0.923 1.636", "H -0.269 1.735 -0.987", "O -1.530 0.978 -0.013", "O 0.524 2.085 -1.461", "O 0.881 -2.211 -0.991", "O 2.351 0.089 -1.031", "O -1.685 -1.372 -1.257", "H 0.290 -0.970 1.727", "H 1.153 0.594 1.665", "H 0.403 0.046 3.192", "H -2.456 0.232 2.272", "H -1.296 2.341 2.073", "H -1.628 0.098 -0.481", "H 1.715 0.830 -1.200", "H 1.437 -1.389 -1.016", "H 1.198 -2.753 -1.729", "H 2.693 0.255 -0.140", "H 0.253 2.161 -2.389", "H -0.765 -1.740 -1.177", "H -2.254 -2.003 -0.790"], "saddle 2": ["C 0.688 0.998 -2.351", "Si 1.945 -0.210 -1.626", "H 1.728 -1.664 -1.921", "O 0.731 -0.613 0.005", "O -0.502 -1.294 -0.378", "O -1.829 -1.662 1.800", "O -0.117 1.615 1.098", "O -1.956 0.614 2.619", "H 1.053 2.029 -2.200", "H -0.312 0.919 -1.902", "H 0.599 0.844 -3.439", "H 2.777 0.210 -0.451", "H 3.058 0.004 -2.679", "H 0.216 0.775 0.641", "H -1.283 -1.587 0.938", "H -1.327 -2.229 2.410", "H -1.894 -0.593 2.246", "H -0.466 2.175 0.387", "H -0.181 -2.111 -0.804", "H -1.249 1.088 2.058", "H -1.677 0.690 3.546"], "intermediate 1": ["C 0.686 0.992 -2.346", "Si 1.947 -0.214 -1.628", "H 1.728 -1.667 -1.921", "O 0.731 -0.619 0.015", "O -0.509 -1.290 -0.367", "O -1.811 -1.668 1.774", "O -0.095 1.635 1.103", "O -1.986 0.635 2.632", "H 1.051 2.024 -2.200", "H -0.312 0.913 -1.890", "H 0.590 0.834 -3.433", "H 2.777 0.201 -0.450", "H 3.057 0.003 -2.682", "H 0.225 0.790 0.652", "H -1.259 -1.572 0.900", "H -1.305 -2.233 2.385", "H -1.894 -0.674 2.212", "H -0.426 2.198 0.387", "H -0.198 -2.114 -0.789", "H -1.277 1.105 2.088", "H -1.718 0.721 3.561"], "saddle 3": ["C 0.885 2.141 1.552", "Si 0.241 0.707 2.589", "H 0.952 -0.673 2.626", "O -1.124 0.001 -0.012", "O -0.113 -0.467 1.172", "O 0.601 0.577 -1.912", "O -0.118 -1.933 -3.005", "O -1.921 -2.224 -0.994", "H 0.795 3.091 2.104", "H 1.955 1.989 1.327", "H 0.351 2.239 0.594", "H -1.202 0.837 2.967", "H 0.837 1.106 3.955", "H -0.471 0.296 -0.724", "H 0.411 1.369 -2.442", "H 1.505 0.703 -1.579", "H -1.487 -0.905 -0.346", "H 0.242 -1.070 -2.702", "H 0.639 -2.538 -3.000", "H -1.710 -2.981 -0.425", "H -1.271 -2.265 -1.745"]}, "run_times": ["search by a learned potential (OrbMol-v2) plus a model of solvation, 2 runs (13 to 21 atoms): 121 to 1,278 s each on 16 vCPUs (AMD EPYC).", "convergence of saddles, with the descents to their ends, by B3LYP-D4 in C-PCM water, in PySCF, 3 runs (21 atoms): 556 to 920 s each on 4 vCPUs (AMD EPYC, Intel Xeon).", "relaxation of the lowest candidates by B3LYP-D4 in C-PCM water, in PySCF, 8 runs (3 to 21 atoms): 17 to 311 s each on 4 vCPUs (AMD EPYC, Intel Xeon).", "vibrations by B3LYP-D4 in C-PCM water, in PySCF, 6 runs (21 atoms): 216 to 297 s each on 16 vCPUs (AMD EPYC, Intel Xeon).", "search by a learned potential (OrbMol-v2) plus a model of solvation, 4 runs (3 to 9 atoms): 10 to 60 s each on 4 vCPUs (AMD EPYC, Intel Xeon).", "vibrations by B3LYP-D4 in C-PCM water, in PySCF, 5 runs (3 to 13 atoms): 7 to 184 s each on 4 vCPUs (AMD EPYC, Intel Xeon).", "def2-TZVPD single points in PySCF, in four functionals in SMD water, and in ωB97M-V also in C-PCM and a vacuum, 11 runs (3 to 21 atoms): 18 to 410 s each on 4 vCPUs (AMD EPYC, Intel Xeon)."]}